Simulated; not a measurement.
{"formula": "Rb3Sc2CrS6", "space_group": "C2/m", "property": "magnetocrystalline anisotropy and orbital moments", "method": {"name": "r²SCAN with spin–orbit coupling, in the projected form, by second variation", "program": "dft", "known_error": "On insulators with first-row d³ or high-spin d⁵ ions in our tests, it missed the measured anisotropy by up to 0.35 meV per magnetic atom. On eight of those in the DFT code, second variation missed by up to 0.13 meV, which was half of that crystal's measured value, and gave the wrong sign for one with a tiny anisotropy. r²SCAN has no unique form for spins that can tilt. On 60 random magnets with small cells, in the DFT code but with older PAW data and coarser k-meshes, the spin–orbit part in its multicollinear form, which we trust less, differed from the projected form's by a median of 21%, and had the other sign for 6. In the projected form, second variation came within 10% of self-consistent runs for 56 of the 58 of those that had both."}, "notes": ["These values belong to the calculated collinear order, which may well not be the real one, and another order would have others.", "The anisotropy is for 0 K, and includes the dipolar energy. We haven't tested the orbital moments against measurements.", "The remaining notes are on the crystal's structure and ground state.", "r²SCAN can choose the wrong magnetic order, or give one to a crystal that really has none."], "caution": "Some of these results are doubtful; see the notes after them.", "values": {"anisotropy_constant_MJ_per_m3": 0.0091, "anisotropy_energy_meV_per_magnetic_atom": 0.016, "easy_axis": "[103]", "direction_is_clear_of_the_known_error": false, "spin_magnetisation_T": 0.12, "orbital_moments_μB": {"spins along [103]": {"Cr": -0.019}, "spins along a": {"Cr": -0.018}}}, "structure": {"cell": {"a": 6.559, "b": 11.363, "c": 7.861, "beta": 106.19}, "sites": [["Rb", "2a", 0, 0, 0], ["Rb", "4g", 0, 0.33, 0], ["Sc", "4h", 0, 0.1664, 0.5], ["Cr", "2d", 0, 0.5, 0.5], ["S", "4i", 0.2404, 0, 0.6803], ["S", "8j", 0.2196, 0.3401, 0.6788]], "relaxed_in": "r²SCAN", "starting_structure": "a calculated one from the Alexandria database"}, "ground_state": {"method": "r²SCAN", "program": "dft", "energy_above_hull_meV_per_atom": 20, "magnetic_order": "ferromagnetic", "kind_of_order_is_decided_in_this_method": false}, "notes_on_the_results": {"notes": ["Spin–orbit coupling is added to the collinear state by second variation. In r²SCAN the spin moments within atomic spheres are Cr 2.83 μB. Without spin–orbit coupling, and on a rough k-mesh, the gap is about 2.0 eV.", "The easiest direction comes out as [103]. Spins along a cost 0.0159 meV per magnetic atom more, and along b, the hardest, 0.0162. The barrier between the first two is K = 0.0091 MJ/m³, to within about 0.0001 from the k-points and their smearing. K is less than semilocal functionals usually miss by in an insulator, so which direction is easier isn't settled.", "In meV per magnetic atom, the energy along a less that along [103] is made of +0.0193 from spin–orbit coupling in second variation and −0.0033 from the dipolar fields between the atoms (without a sample's shape). Half the change in each element's spin–orbit energy is Rb −0.0035, Sc −0.0003, Cr +0.0235, S −0.0003. That splits what two elements cause together equally between them, and would add up to the first part if second order were exact.", "Orbital moments are means over a site's atoms, projected on orthogonalised (Löwdin) atomic orbitals, in second variation, and positive where parallel to the atom's spin.", "The anisotropy field 2|K|/M would be 0.183 T and the hardness 0.86, but no field, magnetic hardness or energy product is given as a value, since K's sign isn't settled.", "The dipolar part is summed over the spin density of the run without spin–orbit coupling. It leaves out each atom's field on itself, taking an atom to be all the points that lie nearest to it. With touching spheres as the atoms, it would be −0.0021 meV per magnetic atom, in place of −0.0033.", "In its projected form, r²SCAN sees the spin density only along the direction that is being tested, so a tilt of the spins away from that direction has no exchange field.", "The finest k-mesh has 288 points, with a smearing of 0.05 eV. The directions are compared by their free energies at that smearing. The PAW data and the cutoff, of 528 eV, are the defaults of the DFT code.", "The remaining notes are on the crystal's structure and ground state.", "The magnetic order is undecided, since the lowest states are too close to rank with confidence.", "The gap depends on the order: in r²SCAN and on the same k-points, another state, with opposed spins and no net moment, has a gap that is 0.06 eV wider.", "Without a U, the gap in r²SCAN of a compound with moments on an open d shell can be several times too narrow."]}, "run_times": {"this_property": ["r²SCAN single point (12 atoms, 36 k-points, spin-polarised): 14 s on 4 vCPUs (Intel Xeon).", "NumPy and SciPy, dipolar sum over the spin density: 8 s on 4 vCPUs (Intel Xeon).", "r²SCAN single point with force-theorem magnetic anisotropy, continued from the converged state, 2 runs (12 atoms, 36 k-points, spin-polarised): 34 s and 99 s (288-point k-mesh for the non-self-consistent bands) on 4 vCPUs (Intel Xeon).", "Together these used 10 vCPU-minutes."]}}